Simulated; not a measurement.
{"formula": "LiCa2C3H", "space_group": "P4/mbm", "property": "electric field gradients and quadrupole couplings", "method": {"name": "r²SCAN", "program": "dft", "known_error": "In our tests on 74 crystals, 83 quadrupole couplings of various elements lay typically 10% from the measured ones, and within 25% four times in five, though small ones can be far off."}, "notes": ["The gradients are for atoms at rest. Vzz is the tensor's principal value of largest size. A coupling is the size of eQVzz/h, for the isotope's tabulated quadrupole moment Q (Stone, IAEA, INDC(NDS)-0833, 2021). A site's number counts its element's sites in the structure's order.", "Our tests had no ²H. Where water or a CH₃, NH₃ or NH₄ group turns, a measured coupling is an average, and can be far smaller.", "The remaining notes are on the crystal's structure and ground state.", "The gap in r²SCAN is typically 20 to 30% too narrow, by our tests."], "values": {"sites": {"Li": {"Vzz_1e21_V_per_m2": -0.084, "asymmetry": 0.0, "Vzz_axis": "along c (towards a neighbouring H)", "isotope": "7Li", "quadrupole_coupling_size_MHz": 0.081, "highest_NQR_line_MHz": 0.04}, "Ca": {"Vzz_1e21_V_per_m2": 2.24, "asymmetry": 0.67, "isotope": "43Ca", "quadrupole_coupling_size_MHz": 2.21, "highest_NQR_line_MHz": 0.451}, "C1": {"Vzz_1e21_V_per_m2": -4.27, "asymmetry": 0.11}, "C2": {"Vzz_1e21_V_per_m2": -1.87, "asymmetry": 0.36}, "H": {"Vzz_1e21_V_per_m2": 0.178, "asymmetry": 0.0, "isotope": "2H", "quadrupole_coupling_size_MHz": 0.012, "highest_NQR_line_MHz": 0.009}}}, "structure": {"cell": {"a": 6.792, "c": 3.75}, "sites": [["Li", "2a", 0, 0, 0], ["Ca", "4h", 0.1815, 0.6815, 0.5], ["C", "2d", 0, 0.5, 0], ["C", "4g", 0.3624, 0.8624, 0], ["H", "2b", 0, 0, 0.5]], "relaxed_in": "r²SCAN", "starting_structure": "a measured one from the Crystallography Open Database"}, "ground_state": {"method": "r²SCAN", "program": "dft", "energy_above_hull_meV_per_atom": 0, "magnetic_order": "none"}, "run_times": {"this_property": ["r²SCAN single point with electric field gradients (14 atoms, 216 k-points): 5 s on 4 vCPUs (AMD EPYC)."]}}